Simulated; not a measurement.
{"formula": "Ac4AgO7", "space_group": "C2/m", "property": "optical response and colour of a metal", "method": {"name": "r²SCAN", "program": "dft", "known_error": "In our tests on 21 metals, its reflectance near 633 nm missed the measured one by 4 percentage points in the median, but by 19 to 28 in copper, TiN and AuAl₂, and in an earlier test by 38 in VN."}, "notes": ["The spectrum is that of independent particles, without local fields or spin–orbit coupling. The free electrons' damping isn't calculated, but taken as 0.1 eV. The transitions between bands are smeared by 0.1 eV, and their lifetimes, which would smooth peaks and dips, are left out.", "A reflectance is a flat surface's at normal incidence, and the colour is that of its mirror reflection in daylight. They and ε are means over polarisations. The film is free-standing and has that mean ε, and the sunlight is AM1.5G. The sphere is far smaller than the wavelength, and a value for a range is a mean over photon energy. The dip is the lowest clear local minimum from 390 to 750 nm, and its place is only rough.", "The lowest plasmon is taken as the first energy at which ε₁ rises through zero with an ε₂ under 2, or under 5 if that zero is sharp. The strongest peak of energy loss can lie far higher."], "caution": "Some of these results are doubtful; see the notes after them.", "structure": {"cell": {"a": 13.859, "b": 4.275, "c": 9.642, "beta": 133.31}, "sites": [["Ag", "2a", 0, 0, 0], ["Ac", "4i", 0.2521, 0, 0.844], ["Ac", "4i", 0.417, 0, 0.6159], ["O", "2b", 0, 0.5, 0], ["O", "4i", 0.0876, 0, 0.8873], ["O", "4i", 0.2036, 0, 0.5537], ["O", "4i", 0.3653, 0, 0.304]], "relaxed_in": "r²SCAN", "starting_structure": "a calculated one from the Alexandria database"}, "values": {"unscreened_plasma_energy_of_free_electrons_eV": 1.87, "least_unscreened_plasma_energy_over_polarisations_eV": 0.04, "polarisation_of_plasmon_and_onset": "in the direction in which the crystal conducts best", "lowest_plasmon_eV": 1.5, "interband_onset_eV": 4.3, "width_of_clear_window_above_plasmon_eV": 2.8, "reflectance_percent": {"450 nm": 12, "550 nm": 14, "633 nm": 12, "650 nm": 12}, "permittivity_at_633_nm": {"ε1": 4.5, "ε2": 0.44}, "dip_in_reflectance": {"wavelength_nm": 740, "reflectance_percent": 11}, "interband_ε2": {"0.5 eV": 0.0, "0.75 eV": 0.0, "1 eV": 0.0, "1.25 eV": 0.0, "1.5 eV": 0.1, "2 eV": 0.44, "3 eV": 0.59, "5 eV": 1.5}, "colour_CIELAB": {"L*": 44, "a*": -5, "b*": 2, "C*": 6}, "sunlight_absorbed_by_an_opaque_piece_percent": 78, "daylight_through_a_10_nm_film_percent": 87, "width_of_hyperbolic_range_eV": 1.14, "absorption_of_a_small_sphere_in_water_um2_per_um3": {"400 to 700 nm": 3.2, "700 to 1350 nm": 9.7}, "mean_interband_ε2_from_800_to_2500_nm": 0.01}, "ground_state": {"method": "r²SCAN", "program": "dft", "energy_above_hull_meV_per_atom": 7, "magnetic_order": "none"}, "notes_on_the_results": {"notes": ["The free electrons' plasma energy is 1.87 eV (3.2 along b, 0.3 along a and 0.0 perpendicular to the ab plane). The plasmon is given for light polarised in the direction in which the crystal conducts best. With the transitions between bands, the lowest plasmon lies at 1.50 eV, where that polarisation's ε₁ rises through zero and ε₂, with the free electrons' part, is 0.33.", "Up to 8 eV, the mean ε₂ of the transitions between bands has local peaks of 1.9 at 2.6 eV and 1.8 at 4.0 eV. For light polarised in the direction in which the crystal conducts best, the ε₂ of the transitions between bands first reaches 1 at 4.30 eV. It stays under 1 from the plasmon up to 4.30 eV, which is a clear window of 2.80 eV.", "At 633 nm, by axis, ε is 2.1 + 0.21i along b, 4.6 + 0.07i at 63° from c and 7.0 + 1.0i at 19° from a. Depending on the polarisation, the reflectance runs from 3 to 21%, a contrast of 17 points by the unrounded values.", "Between 0.5 and 5 eV, a small sphere of it in water absorbs with its most prominent peak at 1.14 eV, where its cross-section for each volume is 57 μm² per μm³ and ε is −3.4 + 0.69i for the polarisation that absorbs most. The sphere's plasmon needs ε₁ near −3.5 and a small ε₂.", "From 0.3 eV, the lowest energy that is looked at, to 1.44 eV the crystal is hyperbolic: ε₁ is negative for one polarisation and positive for another, and in both larger in size than ε₂. The loss matters least at 0.88 eV, where ε is −8.8 + 1.5i along b and 4.4 + 0.00i at 65° from c. Its upper end is set by the negative ε₁, and just beyond it ε is −0.34 + 0.35i along b.", "Its free electrons move almost only along one direction. Such a metal often opens a gap by a Peierls distortion, which needs a larger cell or less symmetry than the relaxation allows.", "The remaining notes are on the crystal's structure and ground state.", "The ground state's Fermi level lies about 0.8 eV below a gap of about 1.6 eV, with 1 hole between them for every 12 atoms.", "By the formula's charges, there are holes on its Ag or its anions, which r²SCAN may spread too far. So the real crystal may have moments or a gap, as most other salts with such holes do in our calculations."]}, "run_times": {"this_property": ["r²SCAN single point with independent-particle optics (12 atoms, 320 k-points, 110 empty bands, k·p interpolation between the k-points): 2.1 h on 16 vCPUs (Intel Xeon)."]}}